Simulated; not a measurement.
{"formula": "NbV5Ir2", "space_group": "P-4m2", "property": "orbital make-up of the electronic states", "method": {"name": "r²SCAN, with Löwdin's projections of the states", "program": "our DFT code", "known_error": "In our tests on 61 crystals, our DFT code and VASP agreed within 0.05 eV on a centre and 1 point on a share nine times in ten, but another choice of orbitals often changes a share by 10 to 60% of itself, and typically moves a centre by 0.1 eV, or by 0.3 for an early metal's d and 0.7 for a metal's p."}, "notes": ["Our DFT code projects the states on free atoms' orbitals, made orthogonal by Löwdin's method, and our own script averages over energy, so counts and shares are approximate.", "A shell's centre is the mean energy of the middle 80% of its filled states, over all its element's atoms, and its marks are the means around their 10% and 90% points. Its count includes its share of the bonds, so a formally empty shell has one too.", "Energies are from the Fermi level, and states are counted down to −12 eV, or −17 for Nb 4d and V 3d. A shell may have gaps between its marks, so its centre is a mean and needn't be a level. Weight in a distant band can pull a mark far out, and the centre too.", "Densities of states are of both spins, and are converged to about 5%, except beside narrow peaks and in dips. Those at the Fermi level are averaged over about 0.1 eV, so beside a steep edge they take in its tail.", "The rest of the states lies in shells that aren't named, such as most elements' outer s, or in no orbital, as between the atoms. Most metals' empty p shells aren't projected on, so their neighbours' counts and shares take in part of that weight.", "These states are calculated without spin–orbit coupling, which would split Ir 5d."], "values": {"filled_shells": {"Nb 4d": {"electrons_per_atom": 4.4, "centre_eV": -2.77, "lower_mark_eV": -5.1, "upper_mark_eV": -0.9}, "V 3d": {"electrons_per_atom": 3.9, "centre_eV": -1.93, "lower_mark_eV": -4.6, "upper_mark_eV": -0.6}, "Ir 5d": {"electrons_per_atom": 7.8, "centre_eV": -3.97, "lower_mark_eV": -5.0, "upper_mark_eV": -2.1}}, "states_at_the_fermi_level_per_eV_per_atom": 0.5, "mean_states_per_eV_per_atom_in_ranges_from_the_fermi_level": {"−1.5 to 0 eV": 1.04, "−0.3 to 0 eV": 0.48, "0 to 0.3 eV": 0.88, "0 to 1.5 eV": 1.1}, "shares_at_the_fermi_level_percent": {"V 3d": 71, "Ir 5d": 11, "Nb 4d": 8, "the rest": 10}, "states_at_the_fermi_level_per_eV_per_atom_of_its_element": {"Nb 4d": 0.33, "V 3d": 0.57, "Ir 5d": 0.21}}, "structure": {"cell": {"a": 4.822, "c": 4.849}, "sites": [["Nb", "1a", 0, 0, 0], ["V", "1d", 0, 0, 0.5], ["V", "4k", 0.2521, 0.5, 0.2533], ["Ir", "2g", 0, 0.5, 0.7437]], "relaxed_in": "r²SCAN", "starting_structure": "a calculated one from the Open Quantum Materials Database"}, "ground_state": {"method": "r²SCAN", "program": "our DFT code", "energy_above_hull_meV_per_atom": 40, "magnetic_order": "none"}, "notes_on_the_results": {"notes": ["Within 1.5 eV of the Fermi level the density of states, per eV and atom and averaged over about 0.1 eV, is highest (1.74) at the lower end of that range. Within 1.5 eV of the Fermi level it is lowest (0.46) at −0.10 eV."]}, "run_times": {"this_property": ["Our DFT code, r²SCAN single point with density of states (8 atoms, 8×8×8 k-mesh, 14×14×14 k-mesh for the density of states): 30 s on 16 vCPUs (AMD EPYC)."]}}